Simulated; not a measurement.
{"formula": "Pt3Au", "space_group": "Pm-3m", "property": "Mössbauer parameters", "of": {"nucleus": "197Au"}, "method": {"name": "r²SCAN", "program": "dft", "known_error": "In our tests on ten salts, and no alloy, its splittings missed the measured ones by 0.4 mm/s on average, and by as much where they were small."}, "notes": ["The parameters are for atoms at rest. They are calculated with harder PAW data than usual. Velocities are for the γ ray of 77.3 keV.", "The values leave out spin–orbit coupling."], "caution": "The crystal's structure or ground state is in some doubt; see the notes after the results.", "values": {"sites": {"Au": {"isomer_shift_mm_per_s": null, "quadrupole_splitting_mm_per_s": 0}}}, "structure": {"cell": {"a": 3.982}, "sites": [["Pt", "3c", 0, 0.5, 0.5], ["Au", "1a", 0, 0, 0]], "relaxed_in": "r²SCAN", "starting_structure": "a calculated one from the Open Quantum Materials Database"}, "ground_state": {"method": "r²SCAN", "program": "dft", "energy_above_hull_meV_per_atom": 49, "magnetic_order": "none"}, "notes_on_the_results": {"notes": ["At Au the isomer shift comes out as −0.46 mm/s.", "By Löwdin's projections, Au's d orbitals hold 9.67 electrons. These counts move charge from anions to cations, so they compare only between sites with like neighbours, and to about 0.03 electron.", "The isomer shift is against a source in Pt, from the density at the nucleus by a straight line that is fitted to the measured shifts of 12 sites. It misses those by nearly a fifth of their range, so the shift isn't given as a value.", "The remaining notes are on the crystal's structure and ground state.", "Another structure of this formula, one from Alexandria in space group R-3m, lies 19 meV per atom below the crystal."]}, "run_times": {"this_property": ["r²SCAN single point with electric field gradients, 2 runs (4 atoms, 800 eV cutoff): 28 s (6,912 k-points) and 78 s (16,384 k-points) on 4 vCPUs (Intel Xeon).", "r²SCAN single point (4 atoms, 3,456 k-points): 10 s on 4 vCPUs (Intel Xeon).", "Together these used 7.7 vCPU-minutes."]}}